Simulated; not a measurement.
{"formula": "Bi2Cr3O8", "space_group": "P6_3mc", "property": "pair of antisites", "of": {"defect": "Bi and Cr on each other's sites", "charge": 0}, "method": {"name": "r²SCAN+U (U = 1 eV on Cr) supercell, relaxed in a fixed cell", "program": "dft", "known_error": "It wasn't checked against measurement; in our tests larger cells changed it by up to 0.52 eV, and may change it by more where the two atoms aren't neighbours or leave their sites."}, "notes": ["An element's sites are numbered in the order in which the structure lists them.", "The values leave out spin–orbit coupling.", "The remaining notes are on the crystal's structure and ground state.", "r²SCAN+U can choose the wrong magnetic order, or give one to a crystal that really has none."], "caution": "The crystal's structure or ground state is in some doubt; see the notes after the results.", "structure": {"cell": {"a": 5.926, "c": 11.768}, "sites": [["Bi", "2b", "1/3", "2/3", 0], ["Bi", "2b", "1/3", "2/3", 0.3594], ["Cr", "6c", 0.1656, 0.8344, 0.678], ["O", "2a", 0, 0, 0.0985], ["O", "2b", "1/3", "2/3", 0.7571], ["O", "6c", 0.1579, 0.8421, 0.2672], ["O", "6c", 0.4887, 0.5113, 0.5858]], "relaxed_in": "r²SCAN+U (U = 1 eV on Cr)", "starting_structure": "a calculated one from the Alexandria database"}, "values": {"energy_to_exchange_two_nearby_atoms_eV": null}, "ground_state": {"method": "r²SCAN+U", "program": "dft", "energy_above_hull_meV_per_atom": 91, "magnetic_order": "ferromagnetic", "kind_of_order_is_decided_in_this_method": false}, "notes_on_the_results": {"notes": ["Its energy isn't settled. Of the 28 atoms over 5.1 Å away, it moves 3 by more than the 0.5 Å that is allowed. The largest such move is O's 0.58 Å, so the supercell may be too small for it, or the crystal unstable. In a supercell of 78 atoms that repeats every 10.3 Å, the calculation gave 2.27 eV for the exchange of Bi1–Cr (3.63 Å). The cell's net moment changed by +2.00 μB. A lone swap's energy in this crystal may be very different, so nothing here counts as a value. A learned potential (PET-OMat) gave DFT its first guess.", "The remaining notes are on the crystal's structure and ground state.", "The magnetic order is undecided, since the lowest states are too close to rank with confidence.", "The ground state's Fermi level lies about 0.3 eV below a gap of about 1.6 eV, with 2 holes between them for every 26 atoms.", "The crystal comes out as a metal with its U, which suits insulators: a U favours moments, and an order of charges or orbitals that would open a gap can be missed."]}, "run_times": {"this_property": ["The learned potential PET-OMat, relaxations of a supercell with an antisite pair (78 atoms, 4 defect positions): 1.7 min on 16 vCPUs (AMD EPYC).", "r²SCAN+U relaxation in a fixed cell, 5 runs (78 atoms, 3×3×3 k-mesh, spin-polarised): from 3.6 min to 5.9 min (both of those: 7 steps) on 16 vCPUs, summing to 24 min.", "r²SCAN+U single point, 5 runs (spin-polarised): from 47 s (26 atoms, 540 k-points) to 4.0 min (78 atoms, 3×3×3 k-mesh) on 16 vCPUs, summing to 12 min.", "r²SCAN+U single point (26 atoms, 81 k-points, spin-polarised): 1.7 min on 4 vCPUs (Intel Xeon).", "r²SCAN+U single point (78 atoms, 180 k-points, spin-polarised): 15 min on 32 vCPUs (Intel Xeon).", "Together these used 18 vCPU-hours.", "Its runs, timed or not, include those on the perfect crystal."]}}